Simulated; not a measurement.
{"formula": "Ga4SnO7", "space_group": "Pmn2_1", "property": "point defect", "of": {"defect": "Sn on Ga's site", "site": ["Ga", "4b", 0.2441, 0.681, 0.0185]}, "method": {"name": "HSE06 supercell at one k-point, with the atoms held where r²SCAN left them after a search in PBEsol, and corrected for its size", "program": "VASP 6.6.1, with our DFT code for the band gap and the permittivities, and pydefect 0.10.1 for the correction"}, "notes": ["VASP then ran HSE06 on three of the defect's structures and on the perfect cell, with the atoms held. Those are the states that were stable in r²SCAN or might become so, and the hybrid hasn't tested any other charge. The valence-band top is the perfect cell's highest level, moved by r²SCAN's step from its k-point to the true top, and the gap of 3.9 eV is HSE06's by our DFT code. These values leave out spin–orbit coupling, which hardly changes the ground state's gap.", "Only the nearest neighbours are listed, so longer bonds may be left out.", "The remaining notes are on the crystal's structure and ground state.", "The gap in r²SCAN is typically 20 to 30% too narrow, by our tests."], "caution": "Some of these results are doubtful; see the notes after them.", "values": {"host_band_gap_eV": 3.9, "stable_charges": [1, -1], "transition_levels": [{"charges": "+1/-1", "above_valence_band_eV": 2.54, "below_conduction_band_eV": 1.36}]}, "structure": {"cell": {"a": 12.953, "b": 5.329, "c": 5.065}, "sites": [["Ga", "4b", 0.1195, 0.1704, 0], ["Ga", "4b", 0.2441, 0.681, 0.0185], ["Sn", "2a", 0, 0.6689, 0.3467], ["O", "2a", 0, 0.329, 0.1061], ["O", "4b", 0.1188, 0.8344, 0.0965], ["O", "4b", 0.1425, 0.1784, 0.651], ["O", "4b", 0.2253, 0.3591, 0.1608]], "relaxed_in": "r²SCAN", "starting_structure": "a calculated one from the Alexandria database"}, "ground_state": {"method": "r²SCAN", "program": "our DFT code", "energy_above_hull_meV_per_atom": 95, "magnetic_order": "none"}, "notes_on_the_results": {"notes": ["Charges from +1 to −1 were calculated, in a supercell of 96 atoms whose images lie 10.7 Å apart. There, at one mean-value k-point, away from Γ, VASP relaxed 13 defect structures with PBEsol, and then, with r²SCAN, the best at each charge that the defect held. A relaxation stops, often at its first step in the second functional, once it is predicted to gain under 4 meV more in the first or 8 meV in the second, and that gain is counted. One that runs out of steps may have up to 50 meV left. The size correction (after Kumagai and Oba) uses a static permittivity of 6.7 to 10.3 by axis. Of two sites it is on the one that is lowest at a charge of +1, by 0.30 eV in PBEsol. Its other charges were started only there, and on another site its levels may differ.", "As the Fermi level rises through the gap, the defect's charge goes from +1 to −1. (+1/−1) lies 2.54 eV above the valence-band top and 1.36 eV below the conduction-band bottom. It takes more than one electron at once (negative U), and there the charge 0 lies 0.11 eV higher.", "Counting from the valence-band top, the study from r²SCAN's energies, in the same gap, has (+1/−1) at 2.49 eV.", "At a charge of +1, it has 5 O at 1.94 to 2.13 Å, where Ga had 4 O at 1.78 to 1.88 Å, and lies 0.4 Å off the site, and one O atom has moved 1.1 Å towards the defect's site. At a charge of −1, it has 4 O at 2.10 to 2.35 Å, where Ga had 4 O at 1.78 to 1.88 Å, and lies 0.5 Å off the site, and one O atom has moved 1.2 Å off its site.", "HSE06 often makes so wide a gap too narrow, by a few tenths of an eV or, in the widest, by over 2 eV, so levels may lie further from one edge or both than is given, and one just inside the true gap may be missed."], "on_the_method": {"known_error": "This sort of defect wasn't checked systematically, but donors' levels deeper than 0.1 eV were 0.3 eV from measured ones on average, and anion vacancies' 0.5 eV."}}, "run_times": {"this_property": ["Our DFT code, r²SCAN single point (24 atoms, 36 k-points): 19 s on 4 vCPUs (AMD EPYC).", "Our DFT code, HSE06 single point with band energies (24 atoms, 18 k-points, bands at 1 k-point): 94 s on 16 vCPUs (AMD EPYC).", "Our DFT code, r²SCAN single point with band energies (24 atoms, 64 k-points, bands at 4 k-points): 26 s on 4 vCPUs (AMD EPYC).", "Our DFT code, r²SCAN DFPT Γ-point phonons, permittivity and Born charges with their ground state (24 atoms, 36 k-points, further k-points of its own for the field's response): 2.2 min on 16 vCPUs (AMD EPYC).", "pydefect, finite-size charge corrections, 13 runs: 2 s each on 4 vCPUs, summing to 26 s.", "Its runs, timed or not, include those on the perfect crystal, and the semilocal search for the defect's structures."]}}